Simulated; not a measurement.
{"material": "Fm-3m YSe(100) on I4/mmm TiAl₃(001)", "family": "joints between two conductors", "design": {"substrate": "TiAl3", "film": "YSe", "fit": 1}, "method": "One abrupt interface between two stoichiometric slabs in vacuum, at 0 K, with the film strained to the substrate. Indices are on the axes of each space group's standard setting. Each crystal was relaxed beforehand in r²SCAN+rVV10 in VASP. The learned potential PET-MAD ranked its faces and endings, and with D3 chose the arrangement, and but for magnetic metals and some other magnets set the film's thinning and inner displacements and each slab's far face, which DFT holds as they are. r²SCAN+rVV10 in our DFT code (PAW, 480 eV, dipole correction) relaxed up to 6 Å on each side of the interface, and the same atoms of each slab alone, for up to three pairs of endings. The values are those of the pair with the highest work of separation less the cost of its two cuts, which is the potential's less what the bare slabs gain in DFT.", "check_against_measurements": {"summary": "The works were compared with published values for 30 pairs. The 6 pairs of solid elements, whose values rest on estimated surface energies, were 0.27 J/m² off (root mean square), but the 24 of a metal on a carbide, nitride or boride, mostly measured as liquid drops and then raised by 28% (the median by which the solid metals' calculated surface energies exceed their liquids' measured surface tensions), were 1.3 J/m² too high on average, and their differences hardly beat predicting none (1.15 against 1.26 J/m²). The work functions of 41 faces, nearly all of elements, were 0.31 eV off, and 0.11 eV too low on average. Works between other compounds, and the distance, are unchecked. About a fifth of the library was added after this comparison: most of its magnets, ordered alloys and semimetals, every crystal of over 24 atoms, and those with Pr, Nd or a noble gas.", "properties": {"work of separation": {"bar": "missed, with an error in a change of 1.18 J/m², against a bar of 0.45 and 1.44 for predicting no change", "least_change_taken_as_resolved": "1.45 J/m²"}, "contact potential": {"bar": "missed, with an error in a change of 0.41 eV, against a bar of 0.30 and 0.82 for predicting no change", "least_change_taken_as_resolved": "0.45 eV"}}}, "warnings": ["Nothing tests how far the two crystals would react in time, or whether this interface could be grown. Other faces, endings or oxygen contents can give very different values."], "substrate": {"formula": "TiAl3", "space_group": "I4/mmm", "lattice_lengths_A": [3.816, 3.816, 8.548], "face": "(001)", "cells_in_the_ending": 1, "outer_planes_before_relaxing": "TiAl, Al₂ at 2.1 Å", "on_the_relaxed_bare_face": "each element's outermost atom lies at a depth of 0.0 Å for Al and 0.1 Å for Ti", "bare_work_function_eV": 4.33}, "film": {"formula": "YSe", "space_group": "Fm-3m", "lattice_lengths_A": [5.742, 5.742, 5.742], "face": "(100)", "cells_in_the_ending": 1, "outer_planes_before_relaxing": "YSe, YSe at 2.9 Å", "on_the_relaxed_bare_face": "each element's outermost atom lies at a depth of 0.0 Å for Se and 0.5 Å for Y", "note": "The lattice lengths are the unstrained crystal's, and the bare levels the strained film's.", "bare_work_function_eV": 2.74}, "fit": "8 cells of YSe(100) on 9 of TiAl₃(001), with [010] along [100], in 131.0 Å² and 188 atoms; the film is strained by −0.3% and −0.3% in the plane and +0.3% along its normal", "values": {"work_of_separation_J_per_m2": 1.58, "shortest_distance_across_A": 2.63, "contact_potential_eV": -1.59}, "standard_errors": {}, "definitions": {"work_of_separation_J_per_m2": "The energy to part the interface into two relaxed slabs, with the film still strained.", "shortest_distance_across_A": "The shortest distance between an atom of the substrate and one of the film.", "contact_potential_eV": "The film's work function less the substrate's, on the bare faces that join."}, "search": ["the learned potential PET-MAD, with D3's dispersion, relaxed 32 placings of 2 pairs of endings, and has a work of separation of 1.61 J/m² for this one", "TiAl₃ ends, before relaxing and in one cell of its face, in TiAl, Al₂ at 2.1 Å", "YSe ends, before relaxing and in one cell of its face, in YSe, YSe at 2.9 Å"], "other_endings": ["in the same DFT with TiAl₃ ending in Al₂, TiAl at 2.1 Å, which ranks 0.22 J/m² behind: contact potential −1.48 eV and work of separation 1.32 J/m², with a bare work function of 4.22 eV for TiAl₃ and Y–Al nearest across (its joined cell's furthest atom, of Y, moved 0.80 Å)"], "bonding": "shortest distance across 2.63 Å (Se–Ti, the film's atom first); contacts within 1.17 times their covalent radii and 0.7 Å of both atoms' shortest: Se–Ti 6.9 per nm² at 2.63–3.11 Å, Se–Al 0.8 per nm² at 2.78 Å, Y–Al 9.2 per nm² at 3.03–3.45 Å, Y–Ti 9.2 per nm² at 3.04–3.34 Å", "structure": {"cell_A": [[11.447, 0.0, 0.0], [0.0, 11.447, 0.0], [0.0, 0.0, 38.4]], "symbols": "Al Al Ti Al Al Al Ti Al Al Al Ti Al Al Al Ti Al Al Al Ti Al Al Al Ti Al Al Al Ti Al Al Al Ti Al Al Al Ti Al Al Al Ti Al Al Al Ti Al Al Al Ti Al Al Al Ti Al Al Al Ti Al Al Al Ti Al Al Al Ti Al Al Al Ti Al Al Al Ti Al Al Al Ti Al Al Al Ti Al Al Al Ti Al Al Al Ti Al Al Al Ti Al Al Al Ti Al Al Al Ti Al Al Al Ti Al Al Al Ti Al Y Se Y Se Y Se Y Se Y Se Y Se Y Se Y Se Y Se Y Se Y Se Y Se Y Se Y Se Y Se Y Se Y Se Y Se Y Se Y Se Y Se Y Se Y Se Y Se Y Se Y Se Y Se Y Se Y Se Y Se Y Se Y Se Y Se Y Se Y Se Y Se Y Se Y Se Y Se Y Se", "substrate_atoms": 108, "positions_from_the_learned_potential_A": [[1.91, 3.82, 6.71], [3.82, 1.91, 6.71], [3.82, 3.81, 8.75], [1.91, 1.91, 8.81], [3.82, 1.91, 10.9], [1.91, 3.82, 10.9], [1.91, 1.91, 13.03], [3.82, 3.81, 13.05], [1.91, 3.81, 15.19], [3.81, 1.91, 15.19], [0.04, 0.04, 17.33], [1.94, 1.94, 17.32], [1.91, 7.63, 6.71], [3.82, 5.72, 6.71], [3.82, 7.63, 8.75], [1.91, 5.72, 8.81], [3.82, 5.72, 10.9], [1.91, 7.63, 10.9], [1.91, 5.72, 13.03], [3.81, 7.63, 13.02], [1.9, 7.61, 15.14], [3.81, 5.72, 15.19], [11.31, 3.82, 17.22], [1.94, 5.69, 17.32], [1.91, 0.0, 6.71], [3.82, 9.54, 6.71], [3.82, 11.45, 8.75], [1.91, 9.54, 8.81], [3.82, 9.54, 10.9], [1.91, 0.0, 10.9], [1.91, 9.54, 13.0], [3.82, 0.01, 13.02], [1.9, 0.03, 15.14], [3.82, 9.54, 15.09], [0.04, 7.59, 17.33], [1.82, 9.54, 17.0], [5.72, 3.82, 6.71], [7.63, 1.91, 6.71], [7.63, 3.81, 8.75], [5.72, 1.91, 8.81], [7.63, 1.91, 10.9], [5.72, 3.82, 10.9], [5.72, 1.91, 13.03], [7.63, 3.82, 13.02], [5.72, 3.82, 15.19], [7.6, 1.9, 15.14], [3.82, 11.31, 17.22], [5.69, 1.94, 17.32], [5.72, 7.63, 6.71], [7.63, 5.72, 6.71], [7.63, 7.63, 8.75], [5.72, 5.72, 8.81], [7.63, 5.72, 10.9], [5.72, 7.63, 10.9], [5.72, 5.72, 13.03], [7.63, 7.63, 13.02], [5.73, 7.6, 15.14], [7.6, 5.73, 15.14], [3.81, 3.81, 17.5], [5.69, 5.69, 17.32], [5.72, 0.0, 6.71], [7.63, 9.54, 6.71], [7.63, 11.45, 8.75], [5.72, 9.54, 8.81], [7.63, 9.54, 10.9], [5.72, 0.0, 10.9], [5.73, 9.54, 13.0], [7.63, 0.0, 13.02], [5.73, 0.03, 15.14], [7.67, 9.54, 15.14], [3.82, 7.77, 17.22], [5.81, 9.54, 17.01], [9.54, 3.82, 6.71], [0.0, 1.91, 6.71], [0.0, 3.81, 8.75], [9.54, 1.91, 8.81], [11.45, 1.91, 10.9], [9.54, 3.82, 10.9], [9.54, 1.91, 13.0], [0.01, 3.82, 13.02], [9.54, 3.82, 15.09], [0.03, 1.9, 15.13], [7.59, 0.04, 17.32], [9.54, 1.83, 17.0], [9.54, 7.63, 6.71], [0.0, 5.72, 6.71], [0.0, 7.63, 8.75], [9.54, 5.72, 8.81], [11.45, 5.72, 10.9], [9.54, 7.63, 10.9], [9.54, 5.73, 13.0], [0.0, 7.63, 13.02], [9.54, 7.67, 15.14], [0.03, 5.73, 15.14], [7.77, 3.82, 17.22], [9.54, 5.81, 17.0], [9.54, 0.0, 6.71], [0.0, 9.54, 6.71], [0.0, 11.45, 8.75], [9.54, 9.54, 8.81], [11.45, 9.54, 10.9], [9.54, 0.0, 10.9], [9.54, 9.54, 13.02], [0.0, 0.0, 13.02], [9.54, 11.41, 15.14], [11.4, 9.54, 15.14], [7.59, 7.58, 17.32], [9.53, 9.53, 17.76], [6.68, 3.84, 31.29], [6.68, 0.97, 31.69], [6.68, 0.97, 28.71], [6.68, 3.83, 28.56], [6.68, 3.83, 25.77], [6.68, 0.97, 25.77], [6.68, 0.96, 22.87], [6.69, 3.83, 22.88], [6.59, 3.83, 19.97], [6.72, 0.92, 20.0], [0.95, 3.84, 31.29], [0.95, 0.97, 31.69], [0.95, 0.97, 28.71], [0.95, 3.83, 28.56], [0.96, 3.83, 25.77], [0.96, 0.97, 25.77], [0.95, 0.96, 22.87], [0.94, 3.83, 22.88], [1.04, 3.82, 19.97], [0.9, 0.92, 20.0], [3.81, 0.97, 31.29], [3.81, 9.56, 31.69], [3.82, 9.55, 28.71], [3.82, 0.97, 28.56], [3.82, 0.97, 25.77], [3.82, 9.56, 25.77], [3.81, 9.55, 22.76], [3.81, 0.95, 22.88], [3.81, 1.05, 19.97], [3.81, 9.54, 19.73], [6.68, 9.56, 31.29], [6.68, 6.7, 31.69], [6.68, 6.69, 28.71], [6.68, 9.56, 28.56], [6.68, 9.56, 25.77], [6.68, 6.69, 25.77], [6.68, 6.69, 22.87], [6.66, 9.55, 22.87], [6.72, 9.55, 19.87], [6.72, 6.73, 20.0], [9.54, 0.97, 31.29], [9.54, 9.56, 31.69], [9.54, 9.55, 28.71], [9.54, 0.97, 28.56], [9.54, 0.97, 25.77], [9.54, 9.56, 25.77], [9.53, 9.56, 23.09], [9.54, 0.98, 22.87], [9.54, 0.91, 19.87], [9.54, 9.55, 20.44], [0.95, 9.56, 31.29], [0.95, 6.7, 31.69], [0.95, 6.69, 28.71], [0.95, 9.56, 28.56], [0.96, 9.56, 25.77], [0.96, 6.69, 25.77], [0.95, 6.7, 22.87], [0.96, 9.55, 22.87], [0.91, 9.55, 19.87], [0.91, 6.73, 20.0], [3.81, 6.7, 31.29], [3.81, 3.84, 31.69], [3.82, 3.83, 28.71], [3.82, 6.69, 28.56], [3.82, 6.69, 25.77], [3.82, 3.83, 25.77], [3.81, 3.83, 22.92], [3.81, 6.7, 22.88], [3.81, 6.6, 19.97], [3.81, 3.82, 20.14], [9.54, 6.7, 31.29], [9.54, 3.84, 31.69], [9.54, 3.83, 28.71], [9.54, 6.69, 28.56], [9.54, 6.69, 25.77], [9.54, 3.83, 25.77], [9.54, 3.83, 22.76], [9.54, 6.68, 22.87], [9.54, 6.73, 19.87], [9.53, 3.83, 19.73]], "relaxed_positions_A": [[1.91, 3.82, 6.71], [3.82, 1.91, 6.71], [3.82, 3.81, 8.75], [1.91, 1.91, 8.81], [3.82, 1.91, 10.9], [1.91, 3.82, 10.9], [1.91, 1.91, 13.04], [3.82, 3.82, 13.07], [1.91, 3.82, 15.21], [3.82, 1.91, 15.21], [0.04, 0.04, 17.35], [1.95, 1.95, 17.32], [1.91, 7.63, 6.71], [3.82, 5.72, 6.71], [3.82, 7.63, 8.75], [1.91, 5.72, 8.81], [3.82, 5.72, 10.9], [1.91, 7.63, 10.9], [1.91, 5.72, 13.04], [3.82, 7.63, 13.02], [1.9, 7.61, 15.14], [3.82, 5.72, 15.21], [11.32, 3.82, 17.26], [1.95, 5.69, 17.32], [1.91, 0.0, 6.71], [3.82, 9.54, 6.71], [3.82, 11.45, 8.75], [1.91, 9.54, 8.81], [3.82, 9.54, 10.9], [1.91, 0.0, 10.9], [1.91, 9.54, 13.01], [3.82, 0.01, 13.02], [1.9, 0.02, 15.14], [3.82, 9.54, 15.12], [0.04, 7.59, 17.35], [1.82, 9.54, 17.02], [5.72, 3.82, 6.71], [7.63, 1.91, 6.71], [7.63, 3.81, 8.75], [5.72, 1.91, 8.81], [7.63, 1.91, 10.9], [5.72, 3.82, 10.9], [5.72, 1.91, 13.04], [7.63, 3.82, 13.02], [5.72, 3.82, 15.21], [7.61, 1.9, 15.14], [3.82, 11.32, 17.26], [5.69, 1.95, 17.32], [5.72, 7.63, 6.71], [7.63, 5.72, 6.71], [7.63, 7.63, 8.75], [5.72, 5.72, 8.81], [7.63, 5.72, 10.9], [5.72, 7.63, 10.9], [5.72, 5.72, 13.04], [7.63, 7.63, 13.03], [5.73, 7.61, 15.14], [7.61, 5.73, 15.14], [3.82, 3.82, 17.51], [5.69, 5.69, 17.32], [5.72, 0.0, 6.71], [7.63, 9.54, 6.71], [7.63, 11.45, 8.75], [5.72, 9.54, 8.81], [7.63, 9.54, 10.9], [5.72, 0.0, 10.9], [5.72, 9.54, 13.01], [7.63, 0.0, 13.03], [5.73, 0.02, 15.14], [7.67, 9.54, 15.15], [3.82, 7.76, 17.26], [5.81, 9.54, 17.02], [9.54, 3.82, 6.71], [0.0, 1.91, 6.71], [0.0, 3.81, 8.75], [9.54, 1.91, 8.81], [11.45, 1.91, 10.9], [9.54, 3.82, 10.9], [9.54, 1.91, 13.01], [0.01, 3.82, 13.02], [9.54, 3.82, 15.12], [0.02, 1.9, 15.14], [7.59, 0.04, 17.35], [9.54, 1.82, 17.02], [9.54, 7.63, 6.71], [0.0, 5.72, 6.71], [0.0, 7.63, 8.75], [9.54, 5.72, 8.81], [11.45, 5.72, 10.9], [9.54, 7.63, 10.9], [9.54, 5.72, 13.01], [0.0, 7.63, 13.03], [9.54, 7.67, 15.16], [0.02, 5.73, 15.14], [7.76, 3.82, 17.26], [9.54, 5.81, 17.03], [9.54, 0.0, 6.71], [0.0, 9.54, 6.71], [0.0, 11.45, 8.75], [9.54, 9.54, 8.81], [11.45, 9.54, 10.9], [9.54, 0.0, 10.9], [9.54, 9.54, 13.04], [0.0, 0.0, 13.03], [9.54, 11.41, 15.15], [11.41, 9.54, 15.15], [7.59, 7.59, 17.35], [9.54, 9.54, 17.7], [6.68, 3.83, 31.38], [6.67, 0.97, 31.78], [6.68, 0.96, 28.8], [6.68, 3.82, 28.65], [6.68, 3.82, 25.86], [6.68, 0.96, 25.86], [6.68, 0.96, 22.95], [6.7, 3.82, 22.97], [6.61, 3.82, 20.07], [6.71, 0.93, 20.11], [0.95, 3.83, 31.38], [0.95, 0.97, 31.78], [0.95, 0.96, 28.8], [0.95, 3.82, 28.65], [0.95, 3.82, 25.86], [0.95, 0.96, 25.86], [0.95, 0.96, 22.95], [0.94, 3.82, 22.97], [1.03, 3.82, 20.07], [0.92, 0.93, 20.11], [3.81, 0.97, 31.38], [3.81, 9.55, 31.78], [3.82, 9.55, 28.8], [3.81, 0.96, 28.65], [3.82, 0.96, 25.86], [3.82, 9.55, 25.86], [3.82, 9.55, 22.85], [3.82, 0.94, 22.97], [3.82, 1.03, 20.07], [3.82, 9.55, 19.81], [6.68, 9.55, 31.38], [6.67, 6.69, 31.78], [6.68, 6.68, 28.8], [6.68, 9.55, 28.65], [6.68, 9.55, 25.86], [6.68, 6.69, 25.86], [6.68, 6.69, 22.95], [6.66, 9.55, 22.96], [6.72, 9.55, 19.92], [6.71, 6.72, 20.11], [9.54, 0.97, 31.38], [9.54, 9.55, 31.78], [9.54, 9.55, 28.8], [9.54, 0.96, 28.65], [9.54, 0.96, 25.86], [9.54, 9.55, 25.86], [9.54, 9.55, 23.14], [9.54, 0.98, 22.96], [9.54, 0.91, 19.92], [9.54, 9.55, 20.49], [0.95, 9.55, 31.38], [0.95, 6.69, 31.78], [0.95, 6.68, 28.8], [0.95, 9.55, 28.65], [0.95, 9.55, 25.86], [0.95, 6.69, 25.86], [0.95, 6.69, 22.95], [0.97, 9.55, 22.96], [0.91, 9.55, 19.92], [0.92, 6.72, 20.11], [3.81, 6.69, 31.38], [3.81, 3.83, 31.78], [3.82, 3.82, 28.8], [3.81, 6.69, 28.65], [3.82, 6.69, 25.86], [3.82, 3.82, 25.86], [3.82, 3.82, 22.94], [3.82, 6.71, 22.97], [3.82, 6.61, 20.07], [3.82, 3.82, 20.14], [9.54, 6.69, 31.38], [9.54, 3.83, 31.78], [9.54, 3.82, 28.8], [9.54, 6.69, 28.65], [9.54, 6.69, 25.86], [9.54, 3.82, 25.86], [9.54, 3.82, 22.86], [9.54, 6.67, 22.96], [9.54, 6.73, 19.92], [9.54, 3.82, 19.81]], "largest_force_eV_per_A": 0.025}, "run_times": ["structure search with the learned potential PET-MAD and D3 (188 atoms): 282 s on 16 vCPUs (AMD EPYC).", "r²SCAN+rVV10 relaxation of a slab in our DFT code, 5 runs (80 to 188 atoms): 47 to 722 s each on 16 vCPUs (AMD EPYC, Intel Xeon).", "r²SCAN+rVV10 single point of a slab in our DFT code, 2 runs (188 atoms): 263 to 265 s each on 60 vCPUs (AMD EPYC).", "r²SCAN+rVV10 single point of a slab in our DFT code, 3 runs (80 to 108 atoms): 45 to 228 s each on 16 vCPUs (AMD EPYC, Intel Xeon)."]}